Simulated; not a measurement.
{"formula": "KNa3Cd4F12", "space_group": "Im-3", "property": "electric field gradients and quadrupole couplings", "method": {"name": "r²SCAN", "program": "dft", "known_error": "In our tests on 74 crystals, 83 quadrupole couplings of various elements lay typically 10% from the measured ones, and within 25% four times in five, though small ones can be far off."}, "notes": ["The gradients are for atoms at rest. Vzz is the tensor's principal value of largest size. A coupling is the size of eQVzz/h, for the isotope's tabulated quadrupole moment Q (Stone, IAEA, INDC(NDS)-0833, 2021).", "The remaining notes are on the crystal's structure and ground state.", "The gap of a halide in r²SCAN is typically 25 to 35% too narrow, by our tests."], "structure": {"cell": {"a": 8.39}, "sites": [["K", "2a", 0, 0, 0], ["Na", "6b", 0, 0.5, 0.5], ["Cd", "8c", 0.25, 0.25, 0.25], ["F", "24g", 0, 0.1821, 0.3042]], "relaxed_in": "r²SCAN", "starting_structure": "a calculated one from the Alexandria database"}, "values": {"sites": {"K": {"Vzz_1e21_V_per_m2": 0.0}, "Na": {"Vzz_1e21_V_per_m2": 2.57, "asymmetry": 0.15, "Vzz_axis": "along ⟨100⟩", "isotope": "23Na", "quadrupole_coupling_size_MHz": 6.47, "highest_NQR_line_MHz": 3.24}, "Cd": {"Vzz_1e21_V_per_m2": 0.27, "asymmetry": 0.0}, "F": {"Vzz_1e21_V_per_m2": 6.76, "asymmetry": 0.23}}}, "ground_state": {"method": "r²SCAN", "program": "dft", "energy_above_hull_meV_per_atom": 28, "magnetic_order": "none"}, "notes_on_the_results": {"notes": ["Among the atoms of Na, Vzz lies along 3 different directions."]}, "run_times": {"this_property": ["r²SCAN single point with electric field gradients (20 atoms, 5×5×5 k-mesh): 10 s on 4 vCPUs (Intel Xeon)."]}}